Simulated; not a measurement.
{"material": "amorphous Si₅₄Ge₂₇Al₁₉ oxide", "nominal_atomic_percent": {"Al": 6.54, "Ge": 9.29, "O": 65.58, "Si": 18.59}, "how_its_cells_were_made": "The learned potential PET-MAD-S 1.6 cooled 6 melts of about 98 atoms (starting temperature 3700 to 4400 K) at 81 to 97 K/ps, with its pressure corrected to DFT's, to 45% of their starting temperature, and then to 300 K in a few ps. VASP, in r²SCAN+rVV10 without spin, then relaxed each glass's atoms and volume at 0 K. Springs kept the hot anions from pairing. So fast a quench leaves more disorder than a real glass has, and the composition may really crystallise or unmix.", "cell": "Number 4 of 6. One cell's values scatter about the glass's.", "atoms_in_the_cell": {"Al": 8, "Ge": 9, "O": 66, "Si": 18}, "structure": {"method": "A learned potential's quench, last relaxed in r²SCAN+rVV10 by our DFT code.", "cubic_cell_side_angstrom": 11.778, "positions_angstrom": {"Al": [[5.24, 11.68, 8.63], [10.5, 8.6, 9.92], [6.73, 6.9, 1.19], [2.13, 6.28, 0.63], [5.12, 10.22, 5.87], [11.11, 6.06, 8.93], [2.94, 0.57, 6.7], [7.14, 10.14, 8.47]], "Ge": [[0.43, 5.63, 5.92], [9.95, 10.75, 0.25], [2.18, 3.9, 2.34], [8.23, 2.95, 6.65], [9.77, 10.05, 3.49], [9.26, 1.28, 4.25], [7.27, 9.25, 2.37], [0.8, 10.53, 10.59], [6.27, 0.27, 3.5]], "O": [[2.72, 7.99, 5.82], [4.55, 8.52, 9.96], [3.83, 11.06, 9.35], [10.09, 7.51, 8.5], [5.39, 8.75, 5.08], [0.52, 4.09, 2.85], [9.0, 1.59, 5.94], [6.31, 10.72, 2.34], [9.22, 2.5, 10.25], [9.39, 9.64, 10.79], [0.62, 7.07, 1.04], [8.75, 6.64, 6.5], [11.25, 7.02, 10.5], [0.4, 5.77, 7.62], [3.31, 10.56, 6.32], [11.73, 9.64, 9.37], [2.07, 5.42, 5.34], [3.01, 6.74, 11.05], [0.84, 4.96, 11.6], [5.95, 11.52, 5.11], [11.26, 2.13, 8.61], [5.55, 6.77, 11.75], [11.72, 7.15, 5.25], [8.25, 9.22, 3.85], [8.08, 8.89, 7.93], [4.08, 6.13, 6.9], [2.86, 5.41, 1.9], [7.62, 5.48, 1.58], [11.23, 9.21, 3.89], [6.78, 2.32, 7.36], [7.76, 1.2, 3.35], [4.22, 6.53, 4.27], [1.78, 1.18, 7.79], [3.01, 1.14, 5.1], [10.7, 4.58, 9.65], [9.32, 10.27, 1.81], [10.07, 8.94, 6.24], [7.94, 4.26, 5.53], [1.54, 2.86, 10.02], [7.67, 8.37, 0.96], [11.34, 2.61, 0.03], [10.05, 5.62, 0.6], [2.29, 9.67, 10.86], [4.66, 3.77, 7.88], [9.2, 3.65, 7.87], [9.5, 0.66, 0.29], [6.76, 6.47, 4.85], [3.19, 3.23, 3.54], [5.7, 10.29, 7.51], [2.05, 2.92, 0.88], [8.99, 3.22, 1.02], [6.79, 11.52, 9.39], [4.94, 1.35, 3.15], [4.98, 2.79, 5.42], [0.88, 0.41, 10.14], [10.05, 11.52, 4.33], [11.69, 10.54, 0.33], [0.81, 9.56, 6.24], [10.46, 2.36, 3.64], [2.56, 9.0, 8.28], [6.05, 7.78, 2.73], [9.75, 4.78, 3.04], [4.91, 5.95, 9.38], [11.2, 4.37, 5.25], [6.57, 5.53, 7.37], [4.53, 1.13, 7.5]], "Si": [[5.24, 2.55, 7.0], [7.49, 5.73, 6.06], [11.45, 6.17, 0.12], [0.99, 3.28, 11.49], [9.2, 8.0, 7.21], [4.01, 2.08, 4.28], [2.32, 9.25, 6.71], [5.04, 5.35, 7.92], [4.52, 6.98, 10.57], [0.96, 1.62, 9.08], [10.13, 3.19, 9.1], [9.75, 2.23, 11.76], [11.46, 8.71, 5.42], [3.34, 9.56, 9.62], [9.04, 4.76, 1.57], [5.59, 7.4, 4.26], [3.26, 6.48, 5.57], [10.94, 3.91, 3.71]]}}, "density": {"method": "The volume that VASP's r²SCAN+rVV10 gave after the learned potential's quench.", "known_error": "It was 4% from the measured density (root mean square) in 45 oxide glasses and dense films.", "caution": "Some of these results are doubtful; see the notes after them.", "g_per_cm3": 2.47, "notes_on_the_results": {"caution": ["In this cell, 9.6% of the volume lies over 2.2 Å from any atom, where another cell of this glass has 3%. Such holes can put the density, the conductivity and the dielectric constants far under a dense film's."]}}, "thermal_conductivity": {"method": "Calculated by the harmonic theory of Allen and Feldman, in r²SCAN+rVV10 without spin, by our plane-wave PAW DFT code. That relaxed the cell's atoms again at its volume, to 0.003 eV/Å, and found its force constants by perturbation theory, at 500 eV and Γ. They were interpolated to 4×4×4 wavevectors, with the long-ranged forces of the Born charges. A mode's diffusivity sums its couplings to the others by the heat flux, and we gave that sum's delta function a Gaussian's standard deviation of 1.4 meV, which is four spacings of the lower half of the modes. The modes have Bose–Einstein statistics, and the structure is frozen at every temperature. Anharmonicity, the long free paths of sound waves, any electrons' heat and a film's interfaces are left out.", "known_error": "It usually reads low, and it failed its check on films. For about 55 bulk oxide glasses at room temperature, it gave a median 0.8 of the measured value, and 0.65 to 1.1 for eight in ten. About a quarter of those were measured as diffusivities, which we multiplied by our own heat capacities. For 19 oxide and nitride films the median was 0.8 too, but that range was 0.5 to 1.6, and it predicted the changes between one laboratory's films no better than assuming none. In–Zn and In–Ga–Zn oxides read 0.45 to 0.75, and no oxide of Hf or Zr could be checked. Other temperatures are nearly unchecked, and the cold values can be much lower still, as Si₃N₄'s was at 100 K.", "at_300_k_w_per_m_k": 0.704, "along_x_y_and_z_at_300_k_w_per_m_k": [0.728, 0.775, 0.61], "by_temperature_w_per_m_k": {"100 K": 0.388, "150 K": 0.516, "200 K": 0.601, "250 K": 0.66, "300 K": 0.704, "400 K": 0.764, "500 K": 0.801, "600 K": 0.826}}, "dielectric_response": {"method": "Perturbation theory in r²SCAN+rVV10 by our DFT code, on a shifted 2×2×2 mesh, with the ions' part from the harmonic modes at Γ. One soft mode can dominate that part in a cell.", "known_error": "These weren't themselves checked against measurements. In 356 oxide cells both constants were a median 2% above those of a method in VASP, whose static constant erred by about 25% against measured oxides. That one was 1.6 to 1.8 times too high for five of nine films with much La or Zr, and only 0.4 to 0.6 of the four highest measured constants, those of Nb₂O₅, SrTa₂O₆, LaLuO₃ and a bismuth borate.", "electronic_dielectric_constant": 2.2, "static_dielectric_constant": 4.24, "mean_born_charges_e": {"Al": 2.54, "Ge": 3.13, "O": -1.61, "Si": 3.2}}, "run_times": ["r²SCAN+rVV10 relaxation, perturbation theory with a field and Allen–Feldman sums in our DFT code (101 atoms): 598 s on 16 vCPUs (AMD EPYC)."]}